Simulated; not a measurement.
{"formula": "RbLi2AgBr4", "space_group": "I-42m", "property": "effective masses", "method": {"name": "r²SCAN+rVV10 without spin–orbit coupling or phonons, as the bare bands' conductivity masses, averaged over each edge's carriers at 300 K", "program": "The DFT code and BoltzTraP2 26.3.1", "known_error": "We have no test on bands as narrow as its holes', whose masses depend strongly on the functional, and whose real carriers often hop as small polarons, while in our tests the electrons' masses of 12 semiconductors were 8% off HSE06's."}, "notes": ["A carrier's mass is the harmonic mean over directions.", "The distance to the next band is the least at one k-point, among the states within 0.1 eV of the edge.", "Coordinates of k are in the reciprocal axes of the conventional cell.", "The remaining notes are on the crystal's structure and ground state.", "r²SCAN+rVV10 puts Cu's and Ag's filled d levels too high, so such a compound's gap is typically 1 to 2 eV too narrow, and can close."], "structure": {"cell": {"a": 7.168, "c": 8.844}, "sites": [["Rb", "2a", 0, 0, 0], ["Li", "4d", 0, 0.5, 0.25], ["Ag", "2b", 0, 0, 0.5], ["Br", "8i", 0.2132, 0.2132, 0.3196]], "relaxed_in": "r²SCAN+rVV10", "starting_structure": "a calculated one from the Alexandria database"}, "values": {"electron_mass_mₑ": 0.39, "electron_masses_by_direction_mₑ": {"in the ab plane": 0.41, "along c": 0.36}, "electron_density_of_states_mass_mₑ": 0.39, "effective_density_of_conduction_states_at_300_K_per_cm3": 6e+18, "conduction_bottom_at": "Γ", "distance_to_the_next_conduction_band_eV": 1.31, "hole_mass_mₑ": 8.0, "hole_masses_by_direction_mₑ": {"in the ab plane": 8.9, "along c": 6.7}, "hole_density_of_states_mass_mₑ": 8.6, "effective_density_of_valence_states_at_300_K_per_cm3": 6.3e+20, "valence_top_at": "zone-boundary point k = (0, 0, 1)", "distance_to_the_next_valence_band_eV": 0.0}, "ground_state": {"method": "r²SCAN+rVV10", "program": "dft", "energy_above_hull_meV_per_atom": 75, "magnetic_order": "none"}, "run_times": {"this_property": ["r²SCAN+rVV10 single point with band energies, 2 runs (8 atoms, 75 k-points): 16 s (bands at 30 k-points) and 17 s (bands at 39 k-points) on 4 vCPUs (Intel Xeon).", "r²SCAN+rVV10 single point with band energies, 4 runs (8 atoms, 75 k-points): from 12 s (bands at 143 k-points) to 50 s (bands at 320 k-points) on 16 vCPUs (Intel Xeon), summing to 92 s.", "BoltzTraP2, band interpolation and Boltzmann transport (8 atoms, 4 bands, 341 irreducible k-points): 14 s on 4 vCPUs (Intel Xeon).", "Together these used 28 vCPU-minutes."]}}